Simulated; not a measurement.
{"formula": "LaAlTe2", "space_group": "Pm", "property": "lattice thermal conductivity", "of": {"temperature_K": 600}, "method": {"name": "the phonons' Boltzmann equation with three-phonon, four-phonon and isotope scattering, and wave-like tunnelling between branches, on forces from r²SCAN+rVV10", "program": "The DFT code, phono3py 4.13 and FourPhonon 1.3, with our own scripts for the force constants", "known_error": "In our test of r²SCAN near 300 K on 44 crystals that are bonded in three dimensions, it lay typically 13% above single crystals' measured values and 50% above polycrystals', and one in ten was off by a factor of 2."}, "notes": ["The crystal is taken as perfectly ordered, and any mixing of its elements on one kind of site, as in a solid solution, would usually lower the conductivity, and greatly if their masses differ widely.", "The conductivity is a mean over directions, for the perfect lattice as it is at 0 K, whether or not that survives to this temperature.", "The force constants were fitted to the forces in 250 randomly displaced supercells, with Born charges found by perturbation theory with r²SCAN.", "The strongest bonds set the cubic forces' share, which says little of a loosely held atom.", "The carriers' medians are weighted by the heat that each mode carries, and that of the free path needn't be the product of the other two. These medians follow whichever modes still carry the heat, so more scattering can raise them.", "Branches are counted from the lowest at each wavevector.", "The phonons' mesh has 3,757 wavevectors, and a listed mode's share of the heat is that of all its equivalent wavevectors together. The modes nearest Γ also stand for the longer waves that the mesh misses, so their shares, and those of the lowest frequencies, depend on the mesh.", "Tunnelling between branches is in the conductivity, and is left out of the shares of the heat and of the medians.", "An element's sites are numbered in the order in which the structure lists them.", "Wavevectors q are in the reciprocal axes of the conventional cell.", "The values leave out spin–orbit coupling.", "The remaining notes are on the crystal's structure and ground state.", "Without spin–orbit coupling, a narrow gap in r²SCAN+rVV10 of a compound of Sb, Te, Hg or Tl can be too wide as well as too narrow."], "structure": {"cell": {"a": 4.488, "b": 4.405, "c": 6.33, "beta": 110.51}, "sites": [["La", "1a", 0, 0, 0], ["Al", "1b", 0.3173, 0.5, 0.399], ["Te", "1a", 0.7184, 0, 0.4174], ["Te", "1b", 0.4232, 0.5, 0.8425]], "relaxed_in": "r²SCAN+rVV10", "starting_structure": "a calculated one from the Alexandria database"}, "values": {"conductivity_W_per_m_K": 2.3, "conductivity_by_axis_W_per_m_K": {"a": 2.4, "b": 2.5, "c": 2.2}, "principal_conductivities_W_per_m_K": [2.0, 2.5, 2.5], "isotopically_pure_conductivity_W_per_m_K": 2.4, "conductivity_in_100_nm_grains_W_per_m_K": 1.9, "conductivity_by_axis_within_one_100_nm_grain_W_per_m_K": {"a": 2.0, "b": 2.0, "c": 1.7}, "frequency_below_which_heat_is_carried_in_100_nm_grains_cm-1": {"50%": 59, "90%": 112}, "percent_of_heat_by_the_lowest_three_branches_in_100_nm_grains": 71, "lattice_thermal_diffusivity_mm2_per_s": 1.7, "isochoric_heat_capacity_MJ_per_m3_K": 1.4, "heat_carriers": {"median_free_path_nm": 15, "median_speed_km_per_s": 2.1, "median_lifetime_ps": 7.1, "percent_of_heat_capacity_that_carries_half_the_heat": 2.8}, "frequency_below_which_heat_is_carried_cm-1": {"50%": 53, "90%": 108}, "percent_of_heat_by_frequency_cm-1": {"0 to 20": 12, "20 to 40": 21, "40 to 60": 27, "60 to 80": 16, "80 to 100": 11, "100 to 120": 8, "120 to 140": 3, "over 140": 3}, "percent_of_heat_by_branch": {"1": 29, "2": 23, "3": 25, "4": 4, "5": 7, "6": 5, "7 to 12": 8}, "modes_that_carry_the_most_heat": [{"branch": 3, "at": "q = (0, 1/17, 0)", "equivalent_wavevectors": 2, "frequency_cm-1": 17, "speed_km_per_s": 3.8, "lifetime_ps": 62, "percent_of_heat": 1.4}, {"branch": 3, "at": "q = (0, 1/17, 1/13)", "equivalent_wavevectors": 4, "frequency_cm-1": 25, "speed_km_per_s": 4.0, "lifetime_ps": 32, "percent_of_heat": 1.3}, {"branch": 2, "at": "q = (0, 0, 1/13)", "equivalent_wavevectors": 2, "frequency_cm-1": 11, "speed_km_per_s": 2.4, "lifetime_ps": 140, "percent_of_heat": 1.2}, {"branch": 1, "at": "q = (0, 1/17, 0)", "equivalent_wavevectors": 2, "frequency_cm-1": 11, "speed_km_per_s": 2.4, "lifetime_ps": 120, "percent_of_heat": 1.2}, {"branch": 3, "at": "q = (1/17, 0, 0)", "equivalent_wavevectors": 2, "frequency_cm-1": 17, "speed_km_per_s": 3.7, "lifetime_ps": 45, "percent_of_heat": 1.0}, {"branch": 3, "at": "q = (1/17, 1/17, −1/13)", "equivalent_wavevectors": 4, "frequency_cm-1": 29, "speed_km_per_s": 4.2, "lifetime_ps": 16, "percent_of_heat": 0.7}, {"branch": 3, "at": "q = (1/17, 0, −1/13)", "equivalent_wavevectors": 2, "frequency_cm-1": 21, "speed_km_per_s": 4.1, "lifetime_ps": 27, "percent_of_heat": 0.7}, {"branch": 3, "at": "q = (0, 0, 1/13)", "equivalent_wavevectors": 2, "frequency_cm-1": 18, "speed_km_per_s": 4.2, "lifetime_ps": 27, "percent_of_heat": 0.7}], "heat_capacity_weighted_anharmonic_linewidth_percent_of_frequency": 2.9, "cubic_forces_at_classical_thermal_displacements_percent_of_harmonic": 26, "four_phonon_percent_of_heat_carrying_phonons_scattering": 13, "tunnelling_percent_of_conductivity": 3}, "ground_state": {"method": "r²SCAN+rVV10", "program": "dft", "energy_above_hull_meV_per_atom": 54, "magnetic_order": "none"}, "notes_on_the_results": {"notes": ["The direction of the lowest principal value lies 24° from the normal to a and b.", "The conductivity would be 20% higher without four-phonon scattering, and 2% lower in the relaxation-time approximation.", "Our own correction for the longest sound waves, which phono3py's mesh samples poorly, gives 6% of the conductivity.", "The grains' walls are taken to scatter every phonon. The conductivity in grains includes 0.06 W/(m K) of tunnelling, which was calculated again with the walls' scattering added to the modes' widths. The values by axis within one grain include tunnelling.", "By the fitted force constants, the lowest optical mode at Γ is 79 cm⁻¹, moving the atoms mostly along b, with 78% of its kinetic energy on Te (60% on Te1 and 17% on Te2) and 19% on La; and the lowest mode of the waves that double the cell, at q = (0, 0, 1/2), is 51 cm⁻¹, moving the atoms mostly along b, with 48% of its kinetic energy on Te (33% on Te2 and 16% on Te1) and 47% on La. A mode can be low because its atoms are heavy, so these shares needn't show which atom is held most loosely.", "A separate calculation of its harmonic spectrum, by frozen waves, found no imaginary mode at its own wavevectors."]}, "run_times": {"this_property": ["Drawing of randomly displaced supercells: 2 s on 4 vCPUs (Intel Xeon).", "r²SCAN+rVV10 single point, 142 runs: from 6 s (28 atoms, 12 k-points) to 23 s (32 atoms, 3×3×3 k-mesh) on 16 vCPUs (AMD EPYC), summing to 24 min.", "r²SCAN+rVV10 single point, 112 runs: from 12 s (16 atoms, 12 k-points) to 26 s (20 atoms, 16 k-points) on 4 vCPUs (AMD EPYC), summing to 34 min.", "r²SCAN DFPT permittivity and Born charges with their ground state (4 atoms, 350 k-points, further k-points of its own for the field's response): 36 s on 16 vCPUs (AMD EPYC).", "phono3py and FourPhonon, phonon Boltzmann transport with three-phonon scattering and randomly sampled four-phonon processes, after a fit of force constants to given forces (4 atoms, 3,757 three-phonon q-points): 5.3 min on 16 vCPUs (Intel Xeon).", "Together these used 10 vCPU-hours."]}}